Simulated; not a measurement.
{"formula": "MgFeTiO4", "space_group": "P4_1", "property": "orbital make-up of the electronic states", "method": {"name": "r²SCAN+U (U = 2.5 eV on Fe and 1.4 eV on Ti), with Löwdin's projections of the states", "program": "our DFT code", "known_error": "In our tests on eleven compounds of Cr to Ni, VASP's U, which acts on other orbitals than our DFT code's, gave the d states 1 to 9 points more of the valence edge, in one made the lowest empty state another band's, and moved the d states' centre up by up to 0.4 eV and the anion's p down by up to 0.6 in the five where those were compared, while another choice of orbitals often changes a share by 10 to 60% of itself."}, "notes": ["Our DFT code projects the states on free atoms' orbitals, made orthogonal by Löwdin's method, and our own script averages over energy, so counts and shares are approximate.", "A shell's centre is the mean energy of the middle 80% of its filled states, over all its element's atoms, and its marks are the means around their 10% and 90% points. Its count includes its share of the bonds, so a formally empty shell has one too.", "What a shell has below the lowest energy that is counted, as in the 2s bands of N, O and F, is left out, so its count can be short.", "Energies are from the valence-band top, and states are counted down to −12 eV. A shell may have gaps between its marks, so its centre is a mean and needn't be a level. Weight in a distant band can pull a mark far out, and the centre too.", "The U lowers the filled states of the shell that it acts on and raises the empty ones, so these figures depend on its size.", "The shares of the highest filled and the lowest empty state are means over any states that are degenerate with them. Those within 0.3 eV can differ, since a flatter band nearby can outweigh that state.", "The rest of the states lies in shells that aren't named, such as most elements' outer s, or in no orbital, as between the atoms. Most metals' empty p shells aren't projected on, so their neighbours' counts and shares take in part of that weight.", "The remaining notes are on the crystal's structure and ground state.", "In our tests on oxides, the gap in r²SCAN with a U missed measured ones by 0.5 eV on average, and was about as often too wide as too narrow.", "r²SCAN+U can choose the wrong magnetic order, or give one to a crystal that really has none.", "With a U, an order of the d orbitals can distort a crystal far more than it really does."], "caution": "The crystal's structure or ground state is in some doubt; see the notes after the results.", "structure": {"cell": {"a": 6.041, "c": 8.471}, "sites": [["Mg", "4a", 0.2409, 0.2505, 0], ["Fe", "4a", 0.2506, 0.4966, 0.3781], ["Ti", "4a", 0.0039, 0.2632, 0.6204], ["O", "4a", 0.0085, 0.2257, 0.3934], ["O", "4a", 0.0236, 0.7576, 0.3592], ["O", "4a", 0.2273, 0.4791, 0.6318], ["O", "4a", 0.2394, 0.5338, 0.118]], "relaxed_in": "r²SCAN+U (U = 2.5 eV on Fe and 1.4 eV on Ti)", "starting_structure": "a calculated one from the Open Quantum Materials Database"}, "values": {"filled_shells": {"Fe 3d": {"electrons_per_atom": 6.2, "centre_eV": -3.5, "lower_mark_eV": -6.1, "upper_mark_eV": -0.4}, "Ti 3d": {"electrons_per_atom": 1.9, "centre_eV": -5.02, "lower_mark_eV": -6.3, "upper_mark_eV": -3.1}, "O 2p": {"electrons_per_atom": 5.2, "centre_eV": -4.22, "lower_mark_eV": -6.1, "upper_mark_eV": -2.3}}, "shares_within_0.3_eV_of_the_valence_band_top_percent": {"Fe 3d": 87, "O 2p": 9, "Ti 3d": 2, "the rest": 1}, "shares_within_0.3_eV_of_the_conduction_band_bottom_percent": {"Ti 3d": 79, "O 2p": 12, "Fe 3d": 4, "the rest": 5}, "shares_of_the_highest_filled_state_percent": {"Fe 3d": 87, "O 2p": 10, "Ti 3d": 1, "the rest": 1}, "shares_of_the_lowest_empty_state_percent": {"Ti 3d": 74, "O 2p": 10, "Fe 3d": 8, "the rest": 8}}, "ground_state": {"method": "r²SCAN+U", "program": "our DFT code", "energy_above_hull_meV_per_atom": 23, "magnetic_order": "antiferromagnetic"}, "notes_on_the_results": {"notes": ["The remaining notes are on the crystal's structure and ground state.", "The crystal's relaxation began in space group P4_122 with 28 atoms in the primitive cell, and didn't keep that symmetry.", "The lowest calculated mixture of competing phases rests on the fitted energy of Fe, with which that metal's compounds are usually off by 0.1 eV for each of its atoms, and seldom by over 0.3. Alloys and other metal-rich compounds of Fe are left out in r²SCAN+U, and one of them might lower the mixture.", "The electrons with a U may settle in several states, and this is the lowest that a search found in this cell."]}, "run_times": {"this_property": ["Our DFT code, r²SCAN+U single point with density of states (56 atoms, 3×3×3 k-mesh, 7×7×7 k-mesh for the density of states, spin-polarised): 8.4 min on 16 vCPUs (Intel Xeon)."]}}